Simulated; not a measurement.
{"formula": "Y2Ti2O7", "space_group": "Fd-3m", "property": "formation and cohesive energy", "units": {"formation energy": "eV per atom", "cohesive energy": "eV per atom"}, "notes": ["The measured volume is a single paper's, mostly at room temperature, and other papers' can differ from it by 1 or 2%.", "These energies are for 0 K, without zero-point motion, and without spin–orbit coupling unless their method names it.", "The starting structure is a measured one from the Crystallography Open Database, with 22 atoms in the primitive cell.", "A method without structure_from relaxed the crystal itself. Its time sums all of its runs on this crystal, with any search of magnetic orders. A method with structure_from starts from that ground state, whose runs its time leaves out, and so does one with relaxed_again_from, which then relaxes the crystal by its own method. Runs on elements and free atoms, which many crystals share, are mostly left out too. Machines differ, so like runs' times can differ severalfold. K-points are counted before symmetry."], "calculated": {"the local density approximation": [{"method": "LDA", "program": "our DFT code", "notes": ["Its PAW files were made for PBE, and in tests two programs' LDA formation energies typically differed by 0.01 eV per atom, and by 0.02 in oxides."], "values": {"formation energy": -3.716}, "vCPU_hours": 0.066, "longest_run": "Our DFT code, LDA relaxation (22 atoms, 4×4×4 k-mesh, 5 steps): 21 s on 4 vCPUs (AMD EPYC)"}], "GGAs": [{"method": "BLYP", "program": "our DFT code", "values": {"formation energy": -3.481}, "vCPU_hours": 0.067, "longest_run": "Our DFT code, BLYP relaxation (22 atoms, 4×4×4 k-mesh, 5 steps): 23 s on 4 vCPUs (AMD EPYC)"}, {"method": "PBE", "program": "VASP 6.6.1", "values": {"formation energy": -3.334}}, {"method": "PBE", "program": "our DFT code", "values": {"formation energy": -3.329}, "vCPU_hours": 0.093, "longest_run": "Our DFT code, PBE single point (22 atoms, 4×4×4 k-mesh, spin-polarised): 27 s on 4 vCPUs (Intel Xeon)"}, {"method": "PBEsol", "program": "our DFT code", "values": {"formation energy": -3.427}, "vCPU_hours": 0.063, "longest_run": "Our DFT code, PBEsol relaxation (22 atoms, 4×4×4 k-mesh, 5 steps): 21 s on 4 vCPUs (AMD EPYC)"}, {"method": "PBEsol", "program": "VASP 6.6.1", "values": {"formation energy": -3.437}}, {"method": "revPBE", "program": "our DFT code", "values": {"formation energy": -3.16}, "vCPU_hours": 0.064, "longest_run": "Our DFT code, revPBE relaxation (22 atoms, 4×4×4 k-mesh, 5 steps): 22 s on 4 vCPUs (AMD EPYC)"}, {"method": "RPBE", "program": "our DFT code", "values": {"formation energy": -3.143}, "vCPU_hours": 0.067, "longest_run": "Our DFT code, RPBE relaxation (22 atoms, 4×4×4 k-mesh, 5 steps): 23 s on 4 vCPUs (AMD EPYC)"}], "GGAs with dispersion forces": [{"method": "BEEF-vdW", "program": "VASP 6.6.1", "values": {"formation energy": -3.362}}, {"method": "optB86b-vdW", "program": "VASP 6.6.1", "values": {"formation energy": -3.558}}, {"method": "PBE+D3", "program": "our DFT code", "values": {"formation energy": -3.396}, "vCPU_hours": 0.11, "longest_run": "Our DFT code, PBE+D3 relaxation (22 atoms, 4×4×4 k-mesh, 4 steps): 37 s on 4 vCPUs (Intel Xeon)"}, {"method": "rev-vdW-DF2", "program": "VASP 6.6.1", "values": {"formation energy": -3.544}}, {"method": "revPBE+D3", "program": "our DFT code", "values": {"formation energy": -3.297}, "vCPU_hours": 0.07, "longest_run": "Our DFT code, revPBE+D3 relaxation (22 atoms, 4×4×4 k-mesh, 4 steps): 19 s on 4 vCPUs (AMD EPYC)"}, {"method": "rVV10", "program": "VASP 6.6.1", "values": {"formation energy": -3.567}}, {"method": "vdW-DF-cx", "program": "VASP 6.6.1", "values": {"formation energy": -3.499}}, {"method": "vdW-DF2", "program": "VASP 6.6.1", "values": {"formation energy": -3.697}}, {"method": "vdW-DF3-opt2", "program": "VASP 6.6.1", "values": {"formation energy": -3.583}}], "meta-GGAs": [{"method": "LAK", "program": "VASP 6.6.1", "values": {"formation energy": -3.658}, "notes_on_the_results": {"notes": ["Its formation energy is from hcp Y (space group P6_3/mmc, ferromagnetic in LAK, unlike the real metal), ω-Ti (space group P6/mmm, ferrimagnetic in LAK, unlike the real metal; LAK puts this form 16 meV per atom lower than hcp Ti) and O₂ molecules."]}}, {"method": "MS2", "program": "VASP 6.6.1", "values": {"formation energy": -3.478}, "notes_on_the_results": {"notes": ["Its formation energy is from hcp Y (space group P6_3/mmc, ferromagnetic in MS2, unlike the real metal), hcp Ti (space group P6_3/mmc) and O₂ molecules."]}}, {"method": "revTPSS", "program": "VASP 6.6.1", "notes": ["In our tests this functional took one or more elements, which it isn't run on, to energies that seem too low by over 0.1 eV per atom. A compound could do the same."], "values": {"formation energy": -3.391}}, {"method": "r²SCAN", "program": "our DFT code", "values": {"formation energy": -3.646, "cohesive energy": 7.05}, "vCPU_hours": 0.13, "longest_run": "Our DFT code, r²SCAN relaxation (22 atoms, 4×4×4 k-mesh, 4 steps): 37 s on 4 vCPUs (Intel Xeon)", "notes_on_the_results": {"notes": ["Its formation energy is from hcp Y (space group P6_3/mmc, ferromagnetic in r²SCAN, unlike the real metal; the moments lower it by about 40 meV per atom), ω-Ti (space group P6/mmm, lower in r²SCAN than its usual form) and O₂ molecules."]}}, {"method": "r²SCAN", "program": "VASP 6.6.1", "values": {"formation energy": -3.658, "cohesive energy": 7.04}, "notes_on_the_results": {"notes": ["Its formation energy is from hcp Y (space group P6_3/mmc, ferromagnetic in r²SCAN, unlike the real metal; the moments lower it by about 40 meV per atom), ω-Ti (space group P6/mmm, lower in r²SCAN than its usual form) and O₂ molecules."]}}, {"method": "r²SCAN", "program": "ABINIT 10.8.3", "notes": ["With this program's PAW files, the formation energies of some oxides, nitrides and fluorides lay 0.04 to 0.07 eV per atom from another program's in tests."], "values": {"formation energy": -3.641}, "notes_on_the_results": {"notes": ["Its formation energy is from hcp Y (space group P6_3/mmc, ferromagnetic in r²SCAN, unlike the real metal; the moments lower it by about 40 meV per atom), ω-Ti (space group P6/mmm, lower in r²SCAN than its usual form) and O₂ molecules."]}}, {"method": "r²SCAN+D3", "program": "our DFT code", "values": {"formation energy": -3.682}, "vCPU_hours": 0.11, "longest_run": "Our DFT code, r²SCAN+D3 relaxation (22 atoms, 4×4×4 k-mesh, 5 steps): 34 s on 4 vCPUs (AMD EPYC)", "notes_on_the_results": {"notes": ["Its formation energy is from hcp Y (space group P6_3/mmc, ferromagnetic in r²SCAN+D3, unlike the real metal; the moments lower it by about 40 meV per atom), ω-Ti (space group P6/mmm; r²SCAN+D3 puts this form 22 meV per atom lower than hcp Ti) and O₂ molecules."]}}, {"method": "r²SCAN+D4", "program": "our DFT code", "values": {"formation energy": -3.704}, "vCPU_hours": 0.1, "longest_run": "Our DFT code, r²SCAN+D4 relaxation (22 atoms, 4×4×4 k-mesh, 4 steps): 27 s on 4 vCPUs (AMD EPYC)", "notes_on_the_results": {"notes": ["Its formation energy is from hcp Y (space group P6_3/mmc, ferromagnetic in r²SCAN+D4, unlike the real metal; the moments lower it by about 40 meV per atom), ω-Ti (space group P6/mmm; r²SCAN+D4 puts this form 18 meV per atom lower than hcp Ti) and O₂ molecules."]}}, {"method": "r²SCAN+rVV10", "program": "our DFT code", "values": {"formation energy": -3.709, "cohesive energy": 7.21}, "vCPU_hours": 0.26, "longest_run": "Our DFT code, r²SCAN+rVV10 relaxation (22 atoms, 4×4×4 k-mesh, 5 steps): 39 s on 16 vCPUs (AMD EPYC)", "notes_on_the_results": {"notes": ["Its formation energy is from hcp Y (space group P6_3/mmc, ferromagnetic in r²SCAN+rVV10, unlike the real metal; the moments lower it by about 40 meV per atom), ω-Ti (space group P6/mmm, lower in r²SCAN+rVV10 than its usual form) and O₂ molecules."]}}, {"method": "SCAN", "program": "VASP 6.6.1", "values": {"formation energy": -3.692}, "notes_on_the_results": {"notes": ["Its formation energy is from hcp Y (space group P6_3/mmc, ferromagnetic in SCAN, unlike the real metal), ω-Ti (space group P6/mmm, ferrimagnetic in SCAN, unlike the real metal; SCAN puts this form 27 meV per atom lower than hcp Ti) and O₂ molecules."]}}], "hybrid functionals": [{"method": "B3LYP", "program": "our DFT code", "values": {}, "vCPU_hours": 0.59, "longest_run": "Our DFT code, B3LYP relaxation (22 atoms, 16 k-points, 4 steps): 71 s on 16 vCPUs (Intel Xeon)", "notes_on_the_results": {"notes": ["Its formation energy is from hcp Y (space group P6_3/mmc, antiferromagnetic in the lowest state that our search found in B3LYP, unlike the real metal), hcp Ti (space group P6_3/mmc) and O₂ molecules."]}}, {"method": "HSE06", "program": "our DFT code", "values": {"formation energy": -3.502}, "vCPU_hours": 0.69, "longest_run": "Our DFT code, HSE06 relaxation (22 atoms, 16 k-points, 4 steps): 88 s on 16 vCPUs (Intel Xeon)", "notes_on_the_results": {"notes": ["Its formation energy is from hcp Y (space group P6_3/mmc, ferromagnetic in the lowest state that our search found in HSE06, unlike the real metal; the moments lower it by about 50 meV per atom), ω-Ti (space group P6/mmm, ferrimagnetic in the lowest state that our search found in HSE06, unlike the real metal; HSE06 puts this form 38 meV per atom lower than hcp Ti) and O₂ molecules."]}}, {"method": "HSE06", "program": "VASP 6.6.1", "values": {"formation energy": -3.508}, "notes_on_the_results": {"notes": ["Its formation energy is from hcp Y (space group P6_3/mmc, ferromagnetic in the lowest state that our search found in HSE06, unlike the real metal; the moments lower it by about 50 meV per atom), ω-Ti (space group P6/mmm, antiferromagnetic in the lowest state that our search found in HSE06, unlike the real metal; HSE06 puts this form 54 meV per atom lower than hcp Ti) and O₂ molecules."]}}, {"method": "HSE06+D3", "program": "our DFT code", "values": {"formation energy": -3.569}, "vCPU_hours": 0.59, "longest_run": "Our DFT code, r²SCAN+rVV10 relaxation (22 atoms, 4×4×4 k-mesh, 5 steps): 39 s on 16 vCPUs (AMD EPYC)", "notes_on_the_results": {"notes": ["Its formation energy is from hcp Y (space group P6_3/mmc, antiferromagnetic in the lowest state that our search found in HSE06+D3, unlike the real metal), ω-Ti (space group P6/mmm, ferrimagnetic in the lowest state that our search found in HSE06+D3, unlike the real metal; HSE06+D3 puts this form 37 meV per atom lower than hcp Ti) and O₂ molecules."]}}, {"method": "HSEsol", "program": "our DFT code", "values": {"formation energy": -3.607}, "vCPU_hours": 0.78, "longest_run": "Our DFT code, HSEsol relaxation (22 atoms, 16 k-points, 4 steps): 1.9 min on 16 vCPUs (Intel Xeon)", "notes_on_the_results": {"notes": ["Its formation energy is from hcp Y (space group P6_3/mmc, ferromagnetic in the lowest state that our search found in HSEsol, unlike the real metal), ω-Ti (space group P6/mmm, ferrimagnetic in the lowest state that our search found in HSEsol, unlike the real metal; HSEsol puts this form 27 meV per atom lower than hcp Ti) and O₂ molecules."]}}, {"method": "PBE0", "program": "our DFT code", "values": {}, "vCPU_hours": 0.54, "longest_run": "Our DFT code, PBE0 single point with band energies (22 atoms, 3×3×3 k-mesh, bands at 3 k-points): 51 s on 16 vCPUs (Intel Xeon)", "notes_on_the_results": {"notes": ["Its formation energy is from hcp Y (space group P6_3/mmc, ferromagnetic in the lowest state that our search found in PBE0, unlike the real metal), ω-Ti (space group P6/mmm; PBE0 puts this form 12 meV per atom lower than hcp Ti) and O₂ molecules."]}}, {"method": "r²SCAN0", "program": "our DFT code", "values": {}, "vCPU_hours": 0.62, "longest_run": "Our DFT code, r²SCAN0 relaxation (22 atoms, 16 k-points, 4 steps): 75 s on 16 vCPUs (AMD EPYC)", "notes_on_the_results": {"notes": ["Its formation energy is from hcp Y (space group P6_3/mmc, antiferromagnetic in the lowest state that our search found in r²SCAN0, unlike the real metal), ω-Ti (space group P6/mmm; r²SCAN0 puts this form 25 meV per atom lower than hcp Ti) and O₂ molecules."]}}, {"method": "r²SCANh", "program": "our DFT code", "values": {}, "vCPU_hours": 0.61, "longest_run": "Our DFT code, r²SCANh relaxation (22 atoms, 16 k-points, 4 steps): 64 s on 16 vCPUs (Intel Xeon)", "notes_on_the_results": {"notes": ["Its formation energy is from hcp Y (space group P6_3/mmc, ferromagnetic in the lowest state that our search found in r²SCANh, unlike the real metal; the moments lower it by about 75 meV per atom), hcp Ti (space group P6_3/mmc) and O₂ molecules."]}}]}, "without_a_value": [{"methods": ["AM05 in VASP"], "why": "Our set-up doesn't run it."}, {"methods": ["optB88-vdW in VASP"], "why": "Our set-up doesn't run it."}, {"methods": ["r²SCAN-L in VASP"], "why": "Our set-up doesn't run it."}, {"methods": ["OFR2 in VASP"], "why": "Our set-up doesn't run it."}]}